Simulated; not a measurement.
{"formula": "CaO", "space_group": "Fm-3m", "property": "sound speeds, the Debye temperature, and rough estimates of the thermal conductivity", "method": {"name": "Christoffel's equation for sound, starting from the crystal as relaxed in rev-vdW-DF2", "program": "VASP 6.6.1", "run_in": "rev-vdW-DF2", "by_quantity": ["Debye temperature, longitudinal speed of sound, transverse speed of sound: rev-vdW-DF2, from the elastic constants"], "in_general": "The elastic constants, from strained cells in the ground state's own method, give the speeds and the Debye temperature. Cahill's model gives the conductivity of a glass, and Slack's formula a rough one for the crystal, with no scattering calculated and the anharmonicity guessed from Poisson's ratio. In our test on 51 measured crystals, with r²SCAN's elastic constants, Slack's was typically off by a factor of 2.6, either way. The ground state's own program gives the stresses. Our own scripts fit the elastic constants to them, and apply the published formulas."}, "structure": {"cell": {"a": 4.792}, "sites": [["Ca", "4a", 0, 0, 0], ["O", "4b", 0.5, 0.5, 0.5]], "relaxed_in": "rev-vdW-DF2", "starting_structure": "a measured one from the Crystallography Open Database"}, "values": {"longitudinal_sound_speed_of_a_polycrystal_in_km/s": 8.03, "shear_sound_speed_of_a_polycrystal_in_km/s": 4.86, "Debye_mean_of_the_sound_speeds_in_km/s": 5.37, "highest_sound_speed_in_any_direction_in_km/s": 8.15, "lowest_sound_speed_in_any_direction_in_km/s": 4.77, "acoustic_impedance_of_a_polycrystal_in_MRayl": 27.2, "Debye_temperature_from_the_elastic_constants_in_K": 667, "least_lattice_thermal_conductivity_at_300_K_by_Cahill's_model_in_W/(m_K)": 1.32, "lattice_thermal_conductivity_at_300_K_by_Slack's_formula_in_W/(m_K)": 77.1}, "notes_on_the_results": {"notes": ["Sound, from the elastic constants by VASP's rev-vdW-DF2: in a polycrystal 8.03 km/s lengthwise and 4.86 in shear, from a bulk modulus of 112 GPa, a shear modulus of 79.9 GPa and a density of 3.38 g/cm³. Its acoustic impedance is 27.2 MRayl.", "The three waves' speeds in km/s are 8.15, 4.77 and 4.77 along a. Over all directions they range from 4.77 to 8.15.", "Debye temperature: 667 K, from a mean speed of 5.37 km/s, which is over the single crystal's directions and weights the slowest waves most.", "Cahill's model gives 1.32 W/(m K) at 300 K for the conductivity that its lattice would have as a glass, which is roughly the least that it could have.", "Slack's formula gives 77 W/(m K) at 300 K, for 2 atoms in the primitive cell and a Grüneisen parameter of 1.33, which is only guessed from Poisson's ratio, 0.21. No scattering of phonons was calculated."]}, "run_times": {"this_calculation": ["The learned potential PET-OMat, finite-difference Hessian to precondition DFT's relaxation, 2 runs (2 atoms): 1 s each on 4 vCPUs (AMD EPYC).", "VASP, rev-vdW-DF2 relaxation in a fixed cell for the elastic constants, 2 runs (2 atoms, 9×9×9 k-mesh, 1 step): 17 to 21 s each on 16 vCPUs (AMD EPYC).", "Together these used 10 vCPU-minutes."]}}